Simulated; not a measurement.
{"material": "amorphous As₄₅Ge₂₀Se₃₅", "nominal_atomic_percent": {"As": 45.0, "Ge": 20.0, "Se": 35.0}, "how_its_cells_were_made": "A learned potential (a NEP) cooled 6 melts of about 100 atoms (starting temperature 1200 K) at 0.7 K/ps, under 0.3 GPa, and another, PET-MAD, annealed them. VASP, in r²SCAN+rVV10 without spin, then relaxed each glass's atoms and volume at 0 K. The melts were cooled under a load, which was chosen to bring six trial glasses near their measured densities. So fast a quench leaves more disorder than a real glass has, and the composition may really crystallise or unmix.", "cell": "Number 5 of 6. One cell's values scatter about the glass's.", "atoms_in_the_cell": {"As": 44, "Ge": 20, "Se": 34}, "structure": {"method": "A learned potential's quench, last relaxed in r²SCAN+rVV10 by our DFT code.", "cubic_cell_side_angstrom": 13.847, "positions_angstrom": {"As": [[11.45, 1.74, 10.82], [8.11, 9.22, 9.96], [8.95, 1.98, 10.56], [12.02, 12.21, 5.72], [8.7, 10.74, 6.1], [6.22, 0.27, 2.07], [10.41, 4.02, 8.01], [12.69, 3.9, 11.04], [3.78, 3.06, 4.93], [7.13, 5.38, 6.6], [10.54, 10.68, 4.37], [6.15, 12.26, 10.73], [12.96, 10.31, 7.03], [12.5, 0.85, 2.39], [2.27, 1.1, 7.48], [4.28, 1.74, 1.7], [0.97, 3.43, 9.87], [0.6, 3.75, 6.52], [8.09, 2.28, 12.92], [11.66, 8.76, 5.53], [0.61, 1.18, 3.82], [0.03, 1.93, 8.14], [2.09, 8.58, 0.42], [5.0, 10.36, 2.46], [5.69, 0.65, 9.69], [4.36, 0.8, 13.23], [5.86, 12.79, 0.01], [11.19, 10.39, 8.77], [7.32, 1.94, 4.6], [4.44, 9.49, 8.96], [8.63, 12.55, 11.06], [8.61, 4.27, 9.67], [1.94, 8.42, 5.66], [9.55, 5.19, 6.03], [6.54, 4.84, 2.32], [10.21, 12.25, 7.38], [6.72, 3.61, 8.26], [8.43, 10.36, 12.14], [5.67, 12.38, 3.76], [2.97, 3.51, 7.26], [9.94, 1.03, 7.6], [9.83, 8.81, 7.26], [6.62, 10.8, 8.76], [10.88, 9.89, 12.28]], "Ge": [[11.03, 11.88, 0.82], [3.16, 0.47, 9.77], [0.12, 8.18, 11.23], [0.73, 3.47, 2.99], [13.59, 1.07, 0.08], [6.07, 4.08, 4.72], [1.32, 11.36, 9.25], [7.72, 7.0, 2.82], [5.13, 9.26, 4.65], [3.67, 9.91, 6.66], [12.16, 5.41, 9.15], [8.04, 13.65, 13.2], [5.88, 7.16, 13.69], [6.35, 7.69, 10.71], [0.07, 5.77, 0.18], [2.61, 0.22, 2.62], [11.08, 5.19, 2.21], [9.45, 3.07, 4.65], [2.55, 10.35, 2.21], [7.52, 1.62, 7.0]], "Se": [[0.67, 7.29, 1.9], [0.02, 5.9, 7.56], [5.16, 7.21, 8.72], [13.27, 12.65, 9.28], [5.75, 2.59, 12.36], [4.57, 5.96, 1.42], [4.77, 8.68, 12.25], [1.02, 10.04, 4.05], [1.23, 6.19, 11.98], [2.39, 11.86, 7.14], [11.33, 1.65, 13.23], [9.67, 3.3, 2.27], [5.8, 0.02, 7.36], [0.44, 9.82, 12.96], [7.35, 8.34, 4.81], [10.99, 1.38, 5.46], [3.64, 13.23, 4.59], [10.07, 7.04, 3.28], [10.86, 9.54, 0.83], [1.98, 1.83, 11.36], [9.15, 13.16, 1.46], [12.75, 12.3, 2.37], [12.83, 4.92, 3.79], [11.55, 5.71, 13.78], [2.19, 12.38, 0.98], [2.54, 4.76, 3.79], [7.56, 8.41, 0.94], [2.86, 12.16, 10.87], [3.81, 7.3, 4.71], [1.21, 8.91, 9.26], [0.93, 3.51, 0.58], [7.04, 5.85, 12.05], [11.67, 12.19, 12.41], [11.74, 7.49, 10.38]]}}, "density": {"method": "The volume that VASP's r²SCAN+rVV10 gave after the learned potential's quench.", "known_error": "It was about 4% under the measured density in 32 chalcogenide glasses and films.", "g_per_cm3": 4.65}, "thermal_conductivity": {"method": "Calculated by the harmonic theory of Allen and Feldman, in r²SCAN+rVV10 without spin, by our plane-wave PAW DFT code. That relaxed the cell's atoms again at its volume, to 0.003 eV/Å, and found its force constants by perturbation theory, at 300 eV and Γ. They were interpolated to 4×4×4 wavevectors, with the long-ranged forces of the Born charges. A mode's diffusivity sums its couplings to the others by the heat flux, and we gave that sum's delta function a Gaussian's standard deviation of 0.46 meV, which is four spacings of the lower half of the modes. The modes have Bose–Einstein statistics, and the structure is frozen at every temperature. Anharmonicity, the long free paths of sound waves, any electrons' heat and a film's interfaces are left out.", "known_error": "It usually reads low, and it failed its check on changes. For about 35 chalcogenide glasses and films at room temperature, it gave a median of about 0.75 of the measured value, and 0.6 to 1.15 for eight in ten. Most bulk selenides read about 0.7, as did Ge₂Sb₂Te₅, the best-measured film, while one laboratory's films and two Te-rich glasses mostly read high. It followed the changes among bulk Ge–Ga–Se glasses, but among like tellurides it did worse than assuming none. Other temperatures are unchecked, and many such glasses soften or crystallise below 600 K.", "at_300_k_w_per_m_k": 0.184, "along_x_y_and_z_at_300_k_w_per_m_k": [0.178, 0.176, 0.198], "by_temperature_w_per_m_k": {"100 K": 0.162, "150 K": 0.174, "200 K": 0.18, "250 K": 0.182, "300 K": 0.184, "400 K": 0.185, "500 K": 0.186, "600 K": 0.187}}, "dielectric_response": {"method": "Perturbation theory in r²SCAN+rVV10 by our DFT code, on one shifted k-point, with the ions' part from the harmonic modes at Γ. One soft mode can dominate that part in a cell.", "known_error": "These weren't checked against measurements, and defect levels in a quenched cell's gap can inflate them. In 99 chalcogenide cells the electronic constant was a median 6% above that of a method in VASP, and the static one 9%. In this cell, the program warned that the k-points may be too few for this response.", "electronic_dielectric_constant": 10.5, "static_dielectric_constant": 13.5, "mean_born_charges_e": {"As": 0.11, "Ge": 2.22, "Se": -1.45}}, "run_times": ["r²SCAN+rVV10 relaxation, perturbation theory with a field and Allen–Feldman sums in our DFT code (98 atoms): 1,023 s on 16 vCPUs (AMD EPYC)."]}